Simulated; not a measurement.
{"formula": "Ca2Co3Rh2B4", "space_group": "Fmmm", "property": "magnetic ground state among collinear orders", "method": {"name": "r²SCAN", "program": "dft", "known_error": "On metals of V to Ni other than oxides and halides in our tests, it told rightly whether a magnet has a net moment or is an antiferromagnet in 82 of 96, made strong magnets' net moments 14% too large on average, and gave moments to 13 of 22 that have no magnetic order. Its competing phases and elements may have used any of our builds. Put on one zero, their energies agreed within 0.13 meV per atom in nine of ten, but about one magnetic run in fifty ended in another state."}, "notes": ["r²SCAN puts the magnetic metals Cr, Fe and Co too low in energy beside many of their compounds, so one that has been made can seem unstable, most of all where that element is among its competing phases."], "values": {"magnetic_order": "none", "kind_of_order_is_decided_in_this_method": true, "net_moment_μB_per_formula_unit": 0.0}, "structure": {"cell": {"a": 5.252, "b": 9.326, "c": 10.774}, "sites": [["Ca", "8i", 0, 0, 0.3567], ["Co", "4a", 0, 0, 0], ["Co", "8f", 0.25, 0.25, 0.25], ["Rh", "8e", 0.25, 0.25, 0], ["B", "16m", 0, 0.1539, 0.1367]], "relaxed_in": "r²SCAN", "starting_structure": "a calculated one from the Open Quantum Materials Database"}, "ground_state": {"method": "r²SCAN", "program": "dft", "energy_above_hull_meV_per_atom": 51}, "notes_on_the_results": {"notes": ["No lower state came from starting with parallel or opposed spins."]}}